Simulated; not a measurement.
{"formula": "W5B21", "space_group": "P6_3/m", "property": "relaxed structure and ground state", "method": {"name": "PBE0", "program": "dft", "in_general": "The crystal is relaxed with density functional theory in a plane-wave PAW code, using PBE0, a hybrid functional with a quarter of exact exchange, with spin. DFT starts from a learned potential's guess (PET-MAD or PET-OMat) where that lies near the starting structure, and from the starting structure too where the guess goes far. A few collinear magnetic orders are tried wherever a moment survives, and the relaxation keeps the starting symmetry unless such an order lowers it. All this is at 0 K, for perfectly ordered crystals, without zero-point energy, spin–orbit coupling, a Hubbard U or long-range dispersion forces. Here r²SCAN relaxes each crystal first and searches its magnetic orders. PBE0 then relaxes it again on a coarser k-mesh, and its energy is corrected to the usual mesh by the change that r²SCAN shows between the two. In HSE06, where we tested it, that leaves an error of about 2 meV per atom in an insulator, and up to 20 in a metal. Where both functionals give a crystal no moments and a gap of over 0.15 eV, and r²SCAN shows that the coarser mesh displaces its structure, that is corrected in the same way.", "caveats": ["The compound usually called WB₄ is really about WB₄.₂, with triangles of B in place of a third of the W on one site, at random. This is an ordered model of it. Stoichiometric WB₄, made under high pressure, is calculated apart."]}, "notes": ["PBE0 began from r²SCAN's result, and ran on a coarser k-mesh. Its energy is corrected to the usual mesh by the change that r²SCAN shows between the two, which in a metal leaves it uncertain by 5 to 20 meV per atom."], "values": {"volume_Å3_per_atom": 8.43, "density_g_per_cm3": 8.69, "formation_energy_eV_per_atom": -0.229, "band_gap_eV": 0.0, "magnetic_order": "none"}, "structure": {"cell": {"a": 8.946, "c": 6.323}, "sites": [["W", "2a", 0, 0, 0.25], ["W", "2c", "1/3", "2/3", 0.25], ["W", "6h", -0.0017, 0.3351, 0.25], ["B", "6h", 0.5477, 0.3363, 0.25], ["B", "12i", 0.1106, 0.2224, 0.0018], ["B", "12i", 0.1109, 0.5539, -0.0049], ["B", "12i", 0.2197, 0.4439, -0.0037]], "relaxed_in": "PBE0", "starting_structure": "a guess, made by ordering the partly filled sites of the structure that Lech et al. measured in 2015", "before_relaxation": {"space_group": "P6_3/m", "cell": {"a": 9.008, "c": 6.336}, "sites": [["W", "2a", 0, 0, 0.25], ["W", "2c", "1/3", "2/3", 0.25], ["W", "6h", 0, 0.3333, 0.25], ["B", "6h", 0.5479, 0.3333, 0.25], ["B", "12i", 0.1106, 0.2211, 0], ["B", "12i", 0.1122, 0.5561, 0], ["B", "12i", 0.2228, 0.4455, 0]]}}, "notes_on_the_results": {"notes": ["Relaxed W₅B₂₁: space group P6_3/m, 52 atoms in the primitive cell, 8.43 Å³ per atom, 8.69 g/cm³", "Neighbours: W1 and W2 have 12 B at 2.33 to 2.36 Å and 3 W at 2.98 to 3.01 Å. W3 has 14 B at 2.30 to 2.62 Å and 2 W at 2.98 and 3.01 Å. B1 has 6 B (2 at 1.81, 2 at 1.83 and 2 at 1.87 Å) and 2 W at 2.57 and 2.62 Å. B2 has 3 B at 1.72 Å and 4 W (1 at 2.33, 2 at 2.35 and 1 at 2.36 Å). B3 and B4 have 4 B at 1.70 to 1.83 Å and 3 W at 2.30 to 2.36 Å.", "Formation energy: −0.229 eV per atom, from bcc W (space group Im-3m) and α-rhombohedral B (space group R-3m).", "Magnetism: no moments. No lower state with moments came from a search in r²SCAN, or from a start with high spins in PBE0.", "r²SCAN had relaxed the crystal to 8.50 Å³ per atom.", "Band gap (PBE0): none, so it is a metal."]}, "run_times": {"this_calculation": ["The learned potential PET-MAD, first guess at the structure, which DFT may not use (52 atoms): 17 s on 4 vCPUs (Intel Xeon).", "r²SCAN single point, 3 runs (52 atoms): from 12 s (36 k-points, spin-polarised) to 27 s (288 k-points) on 16 vCPUs (AMD EPYC), summing to 57 s.", "r²SCAN single point (52 atoms, 36 k-points): 20 s on 4 vCPUs (Intel Xeon).", "r²SCAN relaxation (52 atoms, 150 k-points, 6 steps): 17 s on 16 vCPUs (AMD EPYC).", "PBE0 single point (52 atoms, 36 k-points): 3.1 min on 16 vCPUs (AMD EPYC).", "PBE0 single point, 2 runs (52 atoms, 36 k-points, spin-polarised): 4.4 to 7.4 min each on 32 vCPUs.", "PBE0 relaxation (52 atoms, 36 k-points, 5 steps): 11 min on 16 vCPUs (AMD EPYC).", "Together these used 10 vCPU-hours."]}}